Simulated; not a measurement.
{"material": "amorphous SiO₂/largely crystalline HfO₂ with an oxide layer of Pm, at 3.6×10¹⁴ cations/cm²", "family": "thinner and thicker dipole layers between amorphous silica and largely crystalline hafnia", "design": {"dopant": "Pm", "codopant": null, "share": 50, "cations": 4}, "added_cations_1e14_per_cm2": {"Pm": 3.63}, "method": "Learned potentials made this structure. NEP89 quenched the two films, and PET-MAD relaxed them, and then, with every mass set to 25 u, melted the middle of the stack at 5000 K, held it at 3200 K for 4.5 ps, cooled it to 1400 K in 9 ps and then to 100 K, and relaxed it. r²SCAN in our DFT code at 500 eV (PAW, Γ point, dipole correction) then relaxed it for up to 12 steps, towards 0.12 eV/Å. Atoms tagged 0 stayed where the potentials put them, and those tagged 2 moved as one body. The undoped stacks' and crystalline oxides' values were calculated beforehand in our DFT code, with the same PAW files. A threshold shift is the vacuum step of a blank, which is the same stack with a layer of HfO₂, less this stack's. The learned potential is poor for open 4f shells, so it melted La in place of Pm, and only the DFT relaxation tells the two apart. There Pm is trivalent, with its 4f electrons held in the core, so their levels are left out of the gap. The blank's layer has as many cations as this one. What HSE06 adds to the blank is taken from a blank with eight. No cell was tested for whether bonds still join the silica to the hafnia.", "check_against_measurements": "At this dose the method failed its check. With La, Al and Y, mean shifts from the blank were 0.165 V off, where predicting no shift gives 0.166, though the three came out in the measured order. From the stack with no layer, which wasn't the check's zero, they were 0.05 V off. The measured values were interpolated or scaled from other doses, and the other elements and quantities are unchecked at this one. No measured shift was compared for Pm.", "limits": "There is no silicon channel, gate metal or fixed charge, and the layer was put at the interface by hand. The potentials have no explicit long-range electrostatics. PET-MAD's energies favour large dipoles more than r²SCAN's do, so it probably exaggerates differences between layers. The slab's free faces can set its gap. The melt's height is fixed by an assumed volume for each oxide, which the added thickness mostly repeats.", "note": "This is one small glass. Its step scatters from glass to glass by 0.6 to 1.2 V, depending on the layer, so only the mean of many is a prediction. A state's shares are as our DFT code divides it among the atoms, and another division would give other shares.", "caution": "Some of these results are doubtful; see the notes after them.", "zero_of_the_shifts": "The blank only adds HfO₂ to HfO₂, which should shift nothing, yet its vacuum step lies 0.21 ± 0.05 V from that of the stack with no layer, for an unknown cause. So the zero of these shifts is unsure by about that much, and those from the blank were mostly more negative than the measured ones.", "threshold_shift_of_all_cells_V": {"mean": -0.421, "standard_error": 0.082, "cells": 128, "mean_from_the_stack_with_no_layer": -0.207}, "r2SCAN": {"vacuum_step_hafnia_less_silica_eV": -0.93, "slab_gap_eV": 4.117, "highest_filled_state_shares": {"Si": 0.01, "O": 0.94, "Hf": 0.04, "Pm": 0.01}, "lowest_empty_state_shares": {"Si": 0.02, "O": 0.41, "Hf": 0.1, "Pm": 0.47}, "threshold_shift_V": -1.234, "largest_force_left_eV_per_angstrom": 0.073, "dopants": {"Pm": {"effective_coordination_number": 4.33, "oxygen_bond_angstrom": 2.338, "share_of_its_oxygens_on_Si": 0.67, "share_of_its_oxygens_on_Hf": 0.47}}, "Si_O_Si_bridges": 43, "oxygens_on_one_Si": 10, "O_O_bonds": 0}, "structure_from_the_learned_potentials": {"cell_angstrom": [10.5, 10.5, 28.0], "elements": "Si Si O O Si O Si O O O O O Si O O O Si O O O O Si O O Si O O O O O Si O O O O O O Si O O Si O O O Si O O O O O O Si O Si O O O Si O Si Si O Si Si Si Si Si O Si O Si O O O O Hf O Hf O O Hf O O Hf Hf Hf O Hf Hf O Hf O O O O O O O O Hf Hf O O O Hf Hf O Hf O O O O O Hf O O Hf Hf O O O Hf O O O O O Hf O O O Hf Hf O O O O Hf Hf Hf O O O O O O Pm O Pm O O Pm Pm O", "tags": "1110110010101001010011110011100110001110111001110010000001111010000001102221222211111211211112222121222122122211211222111121112111222122112121211111111111", "positions_angstrom": [[1.299, 8.978, 14.42], [0.538, 5.426, 11.113], [9.311, 7.64, 10.179], [8.092, 8.083, 7.901], [0.272, 2.975, 9.198], [0.724, 10.42, 15.058], [3.524, 4.917, 7.926], [3.116, 3.634, 6.982], [1.909, 9.543, 10.462], [4.098, 6.416, 5.434], [3.796, 2.01, 11.948], [0.769, 2.7, 6.005], [0.827, 9.69, 11.653], [2.774, 8.664, 6.404], [2.64, 6.227, 7.567], [7.781, 1.462, 9.726], [5.498, 5.743, 6.067], [2.807, 3.616, 13.964], [1.29, 6.825, 5.479], [4.812, 10.078, 5.998], [3.789, 7.82, 9.87], [1.278, 4.05, 13.761], [9.42, 5.421, 11.37], [4.466, 10.175, 10.889], [6.309, 0.128, 6.193], [5.06, 5.32, 7.573], [5.965, 4.11, 14.552], [3.981, 6.212, 11.888], [3.483, 5.022, 9.576], [6.863, 2.955, 7.636], [2.055, 2.389, 6.961], [5.203, 1.91, 9.542], [1.565, 6.595, 10.612], [10.346, 6.828, 7.82], [1.585, 2.335, 8.52], [8.13, 5.674, 8.914], [8.594, 7.898, 12.779], [7.676, 2.078, 11.215], [6.261, 1.599, 11.87], [6.619, 6.899, 6.01], [10.388, 1.796, 12.056], [10.39, 2.084, 10.465], [6.809, 6.044, 11.402], [3.594, 10.123, 8.433], [2.75, 7.057, 6.173], [0.667, 4.396, 9.852], [7.572, 3.684, 10.907], [7.168, 9.11, 11.044], [6.418, 1.572, 5.433], [9.166, 7.465, 5.579], [8.786, 1.631, 12.3], [3.431, 10.082, 6.827], [10.021, 4.987, 6.068], [7.791, 7.989, 6.293], [2.642, 0.963, 6.463], [6.151, 4.342, 5.459], [6.517, 0.387, 7.778], [3.194, 6.399, 10.491], [9.796, 9.804, 11.174], [3.413, 9.402, 9.875], [4.875, 1.274, 11.031], [9.66, 3.036, 7.988], [7.948, 5.262, 10.587], [9.029, 7.041, 8.74], [10.364, 6.546, 6.209], [6.956, 3.012, 6.003], [6.589, 1.735, 8.663], [8.534, 3.008, 5.606], [9.867, 3.431, 6.414], [0.349, 2.889, 13.109], [8.662, 8.635, 11.322], [7.341, 9.453, 5.74], [6.069, 7.486, 22.561], [8.461, 9.235, 20.553], [3.261, 0.486, 22.508], [5.962, 3.985, 16.501], [5.74, 2.236, 20.75], [9.878, 0.482, 21.039], [6.068, 0.486, 22.561], [3.211, 9.237, 20.551], [0.369, 7.728, 17.319], [2.148, 7.19, 18.016], [4.76, 5.765, 16.842], [3.211, 2.447, 18.321], [0.343, 3.849, 17.096], [7.212, 9.235, 22.138], [4.471, 7.469, 18.993], [8.14, 2.222, 18.38], [4.627, 7.486, 21.034], [1.127, 5.201, 12.614], [3.27, 9.04, 18.383], [0.874, 8.632, 12.858], [0.571, 7.75, 15.25], [5.74, 5.735, 20.748], [3.211, 2.237, 20.552], [0.819, 0.483, 22.564], [3.211, 5.739, 20.552], [4.357, 2.555, 16.739], [8.509, 3.987, 22.513], [8.334, 5.733, 18.334], [1.964, 5.733, 22.139], [6.068, 3.987, 22.562], [0.489, 9.234, 20.751], [2.066, 4.295, 18.027], [7.214, 5.735, 22.139], [1.964, 2.234, 22.139], [1.457, 9.598, 17.722], [7.213, 2.235, 22.139], [0.819, 3.984, 22.567], [3.259, 3.986, 22.507], [6.55, 7.454, 14.655], [7.003, 0.526, 18.684], [8.46, 2.237, 20.554], [5.99, 7.537, 16.573], [2.872, 9.247, 14.347], [3.26, 7.486, 22.51], [9.876, 7.484, 21.039], [4.628, 3.987, 21.035], [4.099, 0.513, 18.602], [9.688, 3.965, 18.838], [5.072, 0.554, 14.985], [3.51, 5.727, 18.421], [0.488, 5.734, 20.752], [9.547, 2.252, 16.825], [9.968, 5.85, 17.014], [7.162, 7.45, 18.317], [0.488, 2.234, 20.754], [5.627, 0.487, 16.844], [4.441, 3.969, 18.967], [1.567, 1.954, 17.204], [0.82, 7.484, 22.564], [1.965, 9.232, 22.138], [9.876, 3.983, 21.04], [9.65, 7.541, 18.943], [8.51, 7.486, 22.513], [8.51, 0.484, 22.511], [6.89, 2.127, 16.706], [8.118, 9.321, 18.426], [4.628, 0.487, 21.036], [0.141, 0.473, 16.943], [5.739, 9.237, 20.748], [9.604, 0.51, 18.829], [8.46, 5.738, 20.554], [7.159, 4.053, 18.354], [9.488, 9.221, 16.914], [4.46, 8.967, 16.836], [8.803, 6.539, 14.55], [1.034, 0.666, 12.325], [5.859, 7.955, 12.437], [0.519, 4.425, 15.139], [6.918, 9.416, 16.717], [4.832, 4.132, 12.696], [3.107, 1.088, 14.293], [7.412, 5.718, 16.422]]}, "structure_after_r2SCAN": {"cell_angstrom": [10.5, 10.5, 28.0], "elements": "Si Si O O Si O Si O O O O O Si O O O Si O O O O Si O O Si O O O O O Si O O O O O O Si O O Si O O O Si O O O O O O Si O Si O O O Si O Si Si O Si Si Si Si Si O Si O Si O O O O Hf O Hf O O Hf O O Hf Hf Hf O Hf Hf O Hf O O O O O O O O Hf Hf O O O Hf Hf O Hf O O O O O Hf O O Hf Hf O O O Hf O O O O O Hf O O O Hf Hf O O O O Hf Hf Hf O O O O O O Pm O Pm O O Pm Pm O", "tags": "1110110010101001010011110011100110001110111001110010000001111010000001102221222211111211211112222121222122122211211222111121112111222122112121211111111111", "positions_angstrom": [[1.268, 9.062, 13.919], [0.597, 5.436, 10.857], [9.322, 7.664, 10.164], [8.092, 8.083, 7.901], [0.303, 3.103, 9.13], [0.782, 10.528, 14.584], [3.524, 4.917, 7.926], [3.116, 3.634, 6.982], [1.811, 9.512, 10.158], [4.098, 6.416, 5.434], [3.785, 2.115, 11.797], [0.769, 2.7, 6.005], [0.666, 9.763, 11.254], [2.774, 8.664, 6.404], [2.64, 6.227, 7.567], [7.801, 1.536, 9.716], [5.498, 5.743, 6.067], [2.963, 3.675, 13.846], [1.29, 6.825, 5.479], [4.812, 10.078, 5.998], [3.85, 7.851, 9.885], [1.44, 4.048, 13.533], [9.51, 5.421, 11.302], [4.367, 10.208, 10.91], [6.309, 0.128, 6.193], [5.06, 5.32, 7.573], [6.147, 4.35, 14.186], [4.041, 6.25, 11.845], [3.502, 5.039, 9.578], [6.863, 2.955, 7.636], [2.055, 2.389, 6.961], [5.19, 1.901, 9.495], [1.604, 6.684, 10.56], [10.346, 6.828, 7.82], [1.585, 2.335, 8.52], [8.13, 5.674, 8.914], [8.4, 8.258, 12.577], [7.681, 2.13, 11.214], [6.264, 1.589, 11.816], [6.619, 6.899, 6.01], [10.428, 1.891, 12.032], [10.394, 2.536, 10.557], [6.893, 6.115, 11.405], [3.594, 10.123, 8.433], [2.75, 7.057, 6.173], [0.662, 4.642, 9.44], [7.536, 3.738, 10.945], [7.039, 9.155, 10.639], [6.418, 1.572, 5.433], [9.166, 7.465, 5.579], [8.831, 1.722, 12.284], [3.431, 10.082, 6.827], [10.021, 4.987, 6.068], [7.791, 7.989, 6.293], [2.642, 0.963, 6.463], [6.151, 4.342, 5.459], [6.517, 0.387, 7.778], [3.221, 6.431, 10.47], [9.646, 9.998, 10.764], [3.385, 9.408, 9.844], [4.871, 1.288, 10.982], [9.66, 3.036, 7.988], [7.985, 5.286, 10.584], [9.029, 7.041, 8.74], [10.364, 6.546, 6.209], [6.956, 3.012, 6.003], [6.589, 1.735, 8.663], [8.534, 3.008, 5.606], [9.867, 3.431, 6.414], [0.585, 2.667, 13.273], [8.53, 8.816, 11.062], [7.341, 9.453, 5.74], [6.114, 7.753, 22.039], [8.506, 9.502, 20.032], [3.306, 0.752, 21.987], [5.981, 4.238, 16.119], [5.785, 2.503, 20.228], [9.923, 0.749, 20.518], [6.113, 0.754, 22.04], [3.256, 9.504, 20.03], [0.373, 7.981, 16.824], [2.142, 7.451, 17.542], [4.72, 5.996, 16.345], [3.223, 2.7, 17.82], [0.36, 4.101, 16.621], [7.257, 9.502, 21.617], [4.51, 7.727, 18.441], [8.178, 2.46, 17.874], [4.672, 7.753, 20.513], [1.374, 4.774, 12.096], [3.257, 9.298, 17.877], [0.642, 8.696, 12.442], [0.58, 7.868, 14.799], [5.785, 6.002, 20.227], [3.256, 2.504, 20.03], [0.864, 0.75, 22.043], [3.256, 6.006, 20.031], [4.429, 2.796, 16.316], [8.554, 4.254, 21.992], [8.36, 6.002, 17.868], [2.009, 6.0, 21.618], [6.113, 4.254, 22.041], [0.534, 9.502, 20.23], [2.069, 4.517, 17.573], [7.258, 6.002, 21.618], [2.009, 2.501, 21.618], [1.439, 9.852, 17.238], [7.258, 2.502, 21.618], [0.864, 4.251, 22.046], [3.304, 4.253, 21.986], [6.443, 7.655, 14.3], [7.039, 0.795, 18.221], [8.506, 2.504, 20.033], [5.907, 7.797, 16.216], [2.827, 9.314, 13.682], [3.306, 7.753, 21.989], [9.921, 7.75, 20.518], [4.672, 4.254, 20.514], [4.11, 0.76, 18.099], [9.729, 4.229, 18.345], [4.962, 0.813, 14.535], [3.488, 5.979, 17.917], [0.534, 6.001, 20.231], [9.583, 2.515, 16.307], [9.935, 6.096, 16.513], [7.176, 7.72, 17.891], [0.533, 2.501, 20.233], [5.608, 0.786, 16.341], [4.469, 4.241, 18.448], [1.611, 2.186, 16.636], [0.865, 7.751, 22.042], [2.01, 9.5, 21.617], [9.921, 4.25, 20.519], [9.671, 7.793, 18.438], [8.555, 7.753, 21.992], [8.555, 0.751, 21.99], [6.93, 2.368, 16.218], [8.119, 9.585, 17.919], [4.673, 0.754, 20.515], [0.153, 0.717, 16.423], [5.784, 9.504, 20.227], [9.648, 0.775, 18.302], [8.506, 6.005, 20.033], [7.204, 4.291, 17.895], [9.477, 9.469, 16.391], [4.38, 9.222, 16.3], [8.621, 6.746, 14.203], [1.029, 0.702, 11.929], [5.826, 8.018, 12.153], [0.621, 4.762, 14.708], [6.865, 9.665, 16.274], [4.825, 4.184, 12.517], [2.952, 1.138, 13.838], [7.374, 6.006, 16.029]]}, "notes_on_the_results": {"known_limit": "Where our DFT code holds a lanthanide's 4f shell in the core, it uses pslibrary's PAW files with an added f projector. That projector was set by agreement with VASP, so a repeat in VASP isn't wholly independent. "}, "run_times": ["melt and quench of 2 cells with the learned potential PET-MAD, 64 runs (154 atoms): 2,827 to 5,290 s each on 4 vCPUs (AMD EPYC).", "r²SCAN relaxation in our DFT code, 128 runs (154 atoms): 116 to 854 s each on 16 vCPUs (AMD EPYC, Intel Xeon).", "HSE06 single point in our DFT code, 4 runs (154 atoms): 492 to 603 s each on 16 vCPUs (AMD EPYC)."]}